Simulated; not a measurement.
{"formula": "Sc6Al2ON", "space_group": "Fm-3m", "property": "plasma frequency and Fermi velocity", "method": {"name": "r²SCAN", "program": "The DFT code and BoltzTraP2 26.3.1", "known_error": "In our tests on 28 metals, its plasma frequencies missed the measured ones by 13% in the median and were mostly too high, most of all in the magnets Fe and FeSn, at 1.7 and 2.6 times the measured."}, "notes": ["BoltzTraP2 interpolated the bands from 120 irreducible k-points. The sums over the Fermi surface are at 300 K, without spin–orbit coupling. The plasma frequency is Drude's, unscreened. All electrons are taken to have one mean free path λ, which isn't calculated. Correlations that make electrons heavier are left out."], "structure": {"cell": {"a": 8.774}, "sites": [["Sc", "24e", 0.252, 0, 0], ["Al", "8c", 0.25, 0.25, 0.25], ["O", "4a", 0, 0, 0], ["N", "4b", 0.5, 0.5, 0.5]], "relaxed_in": "r²SCAN", "starting_structure": "a calculated one from the Alexandria database"}, "values": {"plasma_frequency_eV": 3.28, "rms_fermi_velocity_1e5_m_per_s": 3.56, "resistivity_times_mean_free_path_1e-16_ohm_m2": 16.8}, "ground_state": {"method": "r²SCAN", "program": "dft", "energy_above_hull_meV_per_atom": 0, "magnetic_order": "none"}, "notes_on_the_results": {"notes": ["On their own k-mesh, these sums have 0.55 states per eV and atom at the Fermi level."]}, "run_times": {"this_property": ["r²SCAN single point with band energies, 2 runs (10 atoms, 7×7×7 k-mesh): 15 s (bands at 22 k-points) and 18 s (bands at 56 k-points) on 4 vCPUs (AMD EPYC).", "r²SCAN single point with band energies, 3 runs (10 atoms, 7×7×7 k-mesh): from 9 s (bands at 120 k-points) to 11 s (bands at 320 k-points) on 16 vCPUs (AMD EPYC), summing to 31 s.", "BoltzTraP2, band interpolation and Boltzmann transport, 3 runs (10 atoms, 5 bands): from 3 s (56 irreducible k-points) to 4 s (120 irreducible k-points) on 4 vCPUs (AMD EPYC), summing to 11 s.", "Together these used 11 vCPU-minutes."]}}